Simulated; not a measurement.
{"formula": "CuMnBr3", "space_group": "P2_1/m", "property": "refractive index and optical absorption", "method": {"name": "r²SCAN+U+rVV10 by independent particles, moved to HSE06's gap, without excitons, local fields, phonons or spin–orbit coupling", "program": "dft", "known_error": "We have no test on magnets, and in our tests on 54 other crystals with direct gaps over 1.2 eV, it missed the refractive index measured below the gap by 3% on average."}, "notes": ["In a magnet one shift for all transitions is crude, and those within an ion's own shell, which colour many such crystals, are missing.", "The onsets share the error of HSE06's gap. In our tests on 44 magnetic insulators of 3d metals, HSE06 missed the measured gap, mostly an edge of absorption, by 0.7 eV on average, and was usually too wide.", "The remaining notes are on the crystal's structure and ground state.", "r²SCAN binds monovalent Cu in halides too weakly against divalent Cu and the metal, by 0.3 to 0.5 eV for each Cu atom in our tests against measurement. So it makes the real CuCl, CuBr and CuI unstable, and halides with less Cu too stable.", "In our tests on five chlorides and bromides, the gap in r²SCAN with a U was up to 1.5 eV too narrow.", "r²SCAN+U+rVV10 can choose the wrong magnetic order, or give one to a crystal that really has none."], "caution": "The crystal's structure or ground state is in some doubt; see the notes after the results.", "values": {"refractive_index_at_long_wavelengths": 2.01, "electronic_permittivity": 4.04, "refractive_index_at_589_nm": 2.07, "refractive_index_at_589_nm_by_polarisation": {"at 22° from a": 2.05, "along b": 2.06, "at 20° from c": 2.09}, "birefringence_at_long_wavelengths": 0.036, "birefringence_at_589_nm": 0.043, "abbe_number": 24, "onset_of_direct_absorption_at_1_per_μm_eV": 3.58, "onset_above_band_gap_eV": 0.27, "onset_of_direct_absorption_at_10_per_μm_eV": 4.08, "direct_absorption_at_589_nm_per_μm": 0, "efficiency_of_an_ideal_solar_cell_0.5_μm_thick_by_direct_absorption_percent": 1.2}, "structure": {"cell": {"a": 6.693, "b": 3.891, "c": 9.446, "beta": 88.54}, "sites": [["Cu", "2e", -0.0829, 0.25, 0.0719], ["Mn", "2e", 0.5675, 0.25, 0.6702], ["Br", "2e", 0.2615, 0.25, 0.493], ["Br", "2e", 0.5693, 0.25, 0.1626], ["Br", "2e", 0.9243, 0.25, 0.8132]], "relaxed_in": "r²SCAN+U+rVV10 (U = 1.7 eV on Mn)", "starting_structure": "a calculated one from the Alexandria database"}, "ground_state": {"method": "r²SCAN+U+rVV10", "program": "dft", "energy_above_hull_meV_per_atom": 34, "magnetic_order": "antiferromagnetic"}, "notes_on_the_results": {"notes": ["Every transition is moved up by 1.20 eV, which makes the least direct gap 3.31 eV, as in HSE06. That is also its band gap, to within 0.02 eV.", "The transition across r²SCAN+U+rVV10's least direct gap is weak: its Kane energy 2|p|²/m is 0.36 eV, as a mean over polarisations. That is summed over the 2 transitions within about 0.03 eV of the lowest. The first transition at that point whose mean Kane energy is 1 eV or more lies 0.73 eV higher.", "Some polarisation reaches 1 per μm at 3.37 eV, and at 3.85 eV all of them do, a spread of 0.47 eV. The first polarisation lies along b and the last at 14° from a, 90° apart.", "Up to 10 eV, the mean ε₂, smoothed by 0.1 eV, has peaks of 1.6 at 5.5 eV and 5.7 at 8.0 eV.", "The remaining notes are on the crystal's structure and ground state.", "The crystal's relaxation moved far from the starting structure.", "The crystal's strongest bonds, judged by their lengths, formed layers before its relaxation, and now form a three-dimensional network."]}, "run_times": {"this_property": ["HSE06 single point with band energies (20 atoms, 18 k-points, bands at 7 k-points, spin-polarised): 69 s on 16 vCPUs (Intel Xeon).", "r²SCAN+U+rVV10 single point with independent-particle optics (20 atoms, 80 k-points, 20-point k-mesh for the optics, 220 bands, k·p interpolation between the k-points, spin-polarised): 1.9 min on 16 vCPUs (Intel Xeon).", "r²SCAN+U+rVV10 single point with independent-particle optics (20 atoms, 80 k-points, 1 k-point for the optics, 55 empty bands, spin-polarised): 62 s on 16 vCPUs (Intel Xeon).", "Together these used 65 vCPU-minutes."]}}